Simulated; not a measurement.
{"formula": "Ti0.875Ir0.125O2", "space_group": "Pbca", "property": "random alloy", "of": {"alloy": "Ti1-xIrxO2", "x": 0.125}, "method": {"name": "r²SCAN on a special quasirandom cell of 48 atoms, at 0 K and without the entropy of mixing; the gap is HSE06's without spin–orbit coupling, from that cell's highest filled level to its lowest empty one", "program": "The DFT code, and icet 4.0 for the arrangement", "known_error": "In our one test on a magnet of a 4d or 5d metal HSE06's gap was about 2 eV wider than the measured one, and in 44 magnetic insulators of 3d metals it missed by 0.7 eV on average."}, "notes": ["The gap is that of one small arrangement, whose outermost levels may lie on a few atoms, so it can differ in a larger cell.", "In our tests two codes' mixing energies differed by up to 1.3 meV per atom, which here would be 0.04 eV in the interaction parameter.", "Without a U, r²SCAN's gap in a compound with moments on an open d shell can be several times too narrow, or missing.", "HSE06 can hold up the moments of an open d shell, and open a false gap in a compound that is really a metal, or make a real gap far too wide.", "r²SCAN can choose the wrong magnetic order for an end member, or give one to a crystal that really has none.", "Spin–orbit coupling is left out, though it is strong on Ir, and can change or remove the moments, and with them the order and any gap.", "The cell holds only 2 Ir atoms, so it is a rough stand-in for a random alloy.", "The distances are means over each shared site's 6 nearest atoms.", "The formation energy is relative to fcc Ir, ω-Ti (lower in r²SCAN than its usual form) and O₂ molecules.", "The TiO₂ on the hull lies 14 meV per atom below its usual form, which is in space group P4_2/mnm (COD 9001681)."], "values": {"band_gap_eV": 1.44, "mixing_energy_meV_per_atom": 22.2, "interaction_parameter_eV_per_shared_site": 0.608, "formation_energy_eV_per_atom": -2.978, "net_spin_moment_μB_per_atom": null, "mean_sizes_of_spin_moments_in_atomic_spheres_μB": {"Ir": 0.42}, "density_g_per_cm3": 5.01, "volume_Å3_per_atom": 10.81, "volume_above_vegards_law_percent": 0.2, "mean_nearest_neighbour_distances_Å": {"Ti–O": 1.96, "Ir–O": 1.99}}, "structure": {"cell": {"a": 5.186, "b": 9.16, "c": 5.464}, "sites": [[{"Ti": 0.875, "Ir": 0.125}, "8c", 0.1364, 0.129, 0.1036], ["O", "8c", 0.0377, 0.7315, 0.111], ["O", "8c", 0.1847, 0.5104, 0.3511]], "relaxed_in": "r²SCAN", "starting_structure": "one between the relaxed TiO2 and IrO2, both begun in the structure of TiO2, which is a measured one from the Crystallography Open Database"}, "ground_state": {"method": "r²SCAN", "program": "dft", "energy_above_hull_meV_per_atom": 51}, "notes_on_the_results": {"notes": ["Among measured and predicted phases the hull is of TiO2 (I4_1/amd) and IrO2 (P4_2/mnm), and lies 29 meV per atom below the end members in this structure, from which the mixing energy is taken.", "The cell's spins were started in the antiferromagnetic order that was found for IrO2. No other start was tried, so a lower state may exist, and a real alloy's spins may be disordered. The mixing energy is taken from each end member's own lowest state, which for TiO2 has no moments.", "The cell's net moment of 0.04 μB per atom doesn't count as a value, since it depends on how this one arrangement shares the atoms between the two directions of spin.", "The structure is the supercell's average, in TiO2's symmetry, and the atoms lie up to 0.12 Å from its sites. A learned potential took the relaxation's first steps, and DFT finished it."]}, "run_times": {"this_property": ["r²SCAN single point, 2 runs (24 atoms): 13 s (150 k-points) and 14 s (36 k-points, spin-polarised) on 4 vCPUs (AMD EPYC).", "r²SCAN relaxation (24 atoms, 36 k-points, 6 steps): 9 s on 16 vCPUs (AMD EPYC).", "r²SCAN single point with band energies (24 atoms, 36 k-points, bands at 70 k-points): 9 s on 16 vCPUs (AMD EPYC).", "r²SCAN single point with band energies (24 atoms, 36 k-points, bands at 4 k-points): 7 s on 4 vCPUs (AMD EPYC).", "The learned potential PET-MAD, first guess at the structure, which DFT may not use (24 atoms): 14 s on 4 vCPUs (AMD EPYC).", "r²SCAN single point, 8 runs (24 atoms): from 14 s (64 k-points, light settings) to 49 s (64 k-points, spin-polarised, light settings) on 4 vCPUs (AMD EPYC), summing to 4.5 min.", "r²SCAN single point, 30 runs: from 10 s (24 atoms, 64 k-points, spin-polarised, light settings) to 5.8 min (48 atoms, 225 k-points, spin-polarised) on 16 vCPUs (AMD EPYC), summing to 19 min.", "r²SCAN relaxation, 5 runs: from 7 s (24 atoms, 75 k-points, 2 steps) to 4.4 min (48 atoms, 100 k-points, spin-polarised, 7 steps) on 16 vCPUs (AMD EPYC), summing to 6.7 min.", "r²SCAN single point with band energies, 3 runs (spin-polarised): from 90 s (24 atoms, 336 k-points, bands at 167 k-points) to 7.6 min (48 atoms, 225 k-points, bands at 181 k-points) on 16 vCPUs (AMD EPYC), summing to 14 min.", "The learned potential PET-OMat, relaxations of the shaken end members, with the choice of their supercell (48 atoms): 35 s on 4 vCPUs (AMD EPYC).", "icet and the learned potential PET-OMat, search for a special quasirandom structure, and its relaxation to start DFT from (48 atoms): 40 s on 4 vCPUs (AMD EPYC).", "HSE06 single point with band energies (48 atoms, 18 k-points, bands at 4 k-points, spin-polarised): 3.8 min on 32 vCPUs (AMD EPYC).", "Together these used 13 vCPU-hours.", "Its runs, timed or not, include those on its pure end members."]}}